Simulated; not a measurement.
{"formula": "Cs3Rb2Br5", "space_group": "C2/m", "property": "electric field gradients and quadrupole couplings", "method": {"name": "r²SCAN+rVV10", "program": "dft", "known_error": "In our tests on 74 crystals, 83 quadrupole couplings of various elements lay typically 10% from the measured ones, and within 25% four times in five, though small ones can be far off."}, "notes": ["The gradients are for atoms at rest. Vzz is the tensor's principal value of largest size. A coupling is the size of eQVzz/h, for the isotope's tabulated quadrupole moment Q (Stone, IAEA, INDC(NDS)-0833, 2021). A site's number counts its element's sites in the structure's order.", "The remaining notes are on the crystal's structure and ground state.", "The gap of a halide in r²SCAN+rVV10 is typically 25 to 35% too narrow, by our tests."], "caution": "Some of these results are doubtful; see the notes after them.", "values": {"sites": {"Cs1": {"Vzz_1e21_V_per_m2": -2.9, "asymmetry": 0.69, "isotope": "133Cs", "quadrupole_coupling_size_MHz": 0.241, "highest_NQR_line_MHz": 0.049}, "Cs2": {"Vzz_1e21_V_per_m2": -0.9, "asymmetry": 0.93, "isotope": "133Cs", "quadrupole_coupling_size_MHz": 0.075, "highest_NQR_line_MHz": 0.015}, "Rb": {"Vzz_1e21_V_per_m2": 0.81, "asymmetry": 0.1, "isotope": "87Rb", "quadrupole_coupling_size_MHz": 2.62, "highest_NQR_line_MHz": 1.31}, "Br1": {"Vzz_1e21_V_per_m2": -1.6, "asymmetry": 0.9, "Vzz_axis": "towards a neighbouring Cs", "isotope": "79Br", "quadrupole_coupling_size_MHz": 12.0, "highest_NQR_line_MHz": 6.75}, "Br2": {"Vzz_1e21_V_per_m2": -0.078, "asymmetry": 0.04, "Vzz_axis": "along c", "isotope": "79Br", "quadrupole_coupling_size_MHz": 0.583, "highest_NQR_line_MHz": 0.292}, "Br3": {"Vzz_1e21_V_per_m2": 0.76, "asymmetry": 0.98, "isotope": "79Br", "quadrupole_coupling_size_MHz": 5.67, "highest_NQR_line_MHz": 3.26}}}, "structure": {"cell": {"a": 16.551, "b": 4.994, "c": 12.298, "beta": 119.66}, "sites": [["Cs", "2a", 0, 0, 0], ["Cs", "4i", 0.2059, 0, 0.7971], ["Rb", "4i", 0.4017, 0, 0.595], ["Br", "2c", 0, 0, 0.5], ["Br", "4i", 0.1958, 0, 0.314], ["Br", "4i", 0.4034, 0, 0.1108]], "relaxed_in": "r²SCAN+rVV10", "starting_structure": "a calculated one from the Alexandria database"}, "ground_state": {"method": "r²SCAN+rVV10", "program": "dft", "energy_above_hull_meV_per_atom": 31, "magnetic_order": "none"}, "notes_on_the_results": {"notes": ["By Löwdin's projections, Br1's p orbital along the axis of Vzz holds 1.85 electrons, and the two across it 1.91 each on average; Br2's p orbital along the axis of Vzz holds 1.87 electrons, and the two across it 1.87 each on average; Br3's p orbital along the axis of Vzz holds 1.85 electrons, and the two across it 1.82 each on average. These counts move charge from anions to cations, so they compare only between sites with like neighbours, and to about 0.03 electron. In our tests an imbalance of under 0.2 electron followed the gradient poorly.", "Where the asymmetry is near 1, Vzz's sign and axis say little.", "The remaining notes are on the crystal's structure and ground state.", "Learned potentials relaxed some other structures of this formula and put them higher, and DFT didn't calculate them, so one may still be lower."]}, "run_times": {"this_property": ["r²SCAN+rVV10 single point with electric field gradients (10 atoms, 108 k-points): 8 s on 16 vCPUs (Intel Xeon).", "r²SCAN+rVV10 single point (10 atoms, 108 k-points): 8 s on 16 vCPUs (Intel Xeon).", "Together these used 4.3 vCPU-minutes."]}}